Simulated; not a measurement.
{"formula": "PuOsB4", "space_group": "Pbam", "property": "orbital make-up of the electronic states", "method": {"name": "r²SCAN, with Löwdin's projections of the states", "program": "our DFT code", "known_error": "In our tests on 61 crystals, our DFT code and VASP agreed within 0.05 eV on a centre and 1 point on a share nine times in ten, but another choice of orbitals often changes a share by 10 to 60% of itself, and typically moves a centre by 0.1 eV, or by 0.3 for an early metal's d and 0.7 for a metal's p."}, "notes": ["Our DFT code projects the states on free atoms' orbitals, made orthogonal by Löwdin's method, and our own script averages over energy, so counts and shares are approximate.", "A shell's centre is the mean energy of the middle 80% of its filled states, over all its element's atoms, and its marks are the means around their 10% and 90% points. Its count includes its share of the bonds, so a formally empty shell has one too.", "Energies are from the Fermi level, and states are counted down to −12 eV, or −17 for Pu 6d and B 2p. A shell may have gaps between its marks, so its centre is a mean and needn't be a level. Weight in a distant band can pull a mark far out, and the centre too.", "In reality the 5f states of Pu are much changed by spin–orbit coupling and by correlation, which are left out, so their figures are only a rough guide.", "Densities of states are of both spins, and are converged to about 5%, except beside narrow peaks and in dips. Those at the Fermi level are averaged over about 0.1 eV, so beside a steep edge they take in its tail.", "The rest of the states lies in shells that aren't named, such as most elements' outer s, or in no orbital, as between the atoms. Most metals' empty p shells aren't projected on, so their neighbours' counts and shares take in part of that weight.", "The d shell of Pu is wide enough to take in part of the neighbours' states, so its weight in the filled states and at the Fermi level can be too high.", "These states are calculated without spin–orbit coupling, which would split Os 5d.", "The remaining notes are on the crystal's structure and ground state.", "A partly filled 5f shell has several states in r²SCAN, and a calculation can end in one that is up to 0.1 eV per atom above the lowest, with another gap and another ranking of the magnetic orders. In our tests, r²SCAN's volumes for metals with moments on plutonium ran from 6% too small to 10% too large.", "The ground state's moments on plutonium are the spins alone, without the orbital moments that spin–orbit coupling brings. The real moments on plutonium, and their order, may be quite different, and in many such metals they vanish.", "DFT can miss strong correlation in the 5f bands of plutonium, so the real states at the Fermi level may be quite different.", "r²SCAN can give a metal moments that are too large, or that the real one lacks, and can choose the wrong order."], "values": {"filled_shells": {"Pu 6d": {"electrons_per_atom": 2.4, "centre_eV": -4.94, "lower_mark_eV": -10.8, "upper_mark_eV": -1.2}, "Pu 5f": {"electrons_per_atom": 5.3, "centre_eV": -1.09, "lower_mark_eV": -2.9, "upper_mark_eV": -0.3}, "Os 5d": {"electrons_per_atom": 6.6, "centre_eV": -3.71, "lower_mark_eV": -7.6, "upper_mark_eV": -1.1}, "B 2p": {"electrons_per_atom": 2.3, "centre_eV": -4.93, "lower_mark_eV": -9.8, "upper_mark_eV": -2.0}}, "states_at_the_fermi_level_per_eV_per_atom": 0.3, "mean_states_per_eV_per_atom_in_ranges_from_the_fermi_level": {"−1.5 to 0 eV": 0.7, "−0.3 to 0 eV": 0.52, "0 to 0.3 eV": 0.29, "0 to 1.5 eV": 0.43}, "shares_at_the_fermi_level_percent": {"Pu 5f": 68, "Os 5d": 13, "B 2p": 11, "Pu 6d": 6, "the rest": 2}, "states_at_the_fermi_level_per_eV_per_atom_of_its_element": {"Pu 6d": 0.12, "Pu 5f": 1.24, "Os 5d": 0.23, "B 2p": 0.052}}, "structure": {"cell": {"a": 6.002, "b": 11.627, "c": 3.547}, "sites": [["Pu", "4g", 0.1271, 0.1498, 0], ["Os", "4g", 0.1362, 0.4071, 0], ["B", "4h", 0.0269, 0.6912, 0.5], ["B", "4h", 0.1137, 0.5467, 0.5], ["B", "4h", 0.1367, 0.9688, 0.5], ["B", "4h", 0.2126, 0.8139, 0.5]], "relaxed_in": "r²SCAN", "starting_structure": "a calculated one from the Materials Project"}, "ground_state": {"method": "r²SCAN", "program": "our DFT code", "energy_above_hull_meV_per_atom": 5, "magnetic_order": "antiferromagnetic"}, "notes_on_the_results": {"notes": ["Within 1.5 eV of the Fermi level the density of states, per eV and atom and averaged over about 0.1 eV, is highest (1.25) at −1.00 eV. It stays above half of that from −1.53 to −0.73 eV, which reaches beyond those 1.5 eV. Within 1.5 eV of the Fermi level it is lowest (0.20) at +0.55 eV.", "The remaining notes are on the crystal's structure and ground state.", "The crystal lies 5 meV per atom above another structure of this formula, one from the Materials Project in space group Cmmm.", "Spin–orbit coupling takes the ground state's density of states at the Fermi level from 0.30 to 0.37 per eV per atom."]}, "run_times": {"this_property": ["Our DFT code, r²SCAN single point with density of states (48 atoms, 90 k-points, 660-point k-mesh for the density of states, spin-polarised): 3.9 min on 16 vCPUs (AMD EPYC)."]}}